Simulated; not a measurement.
{"formula": "Ti2SnC", "space_group": "P6_3/mmc", "property": "surface energy and work function", "of": {"face": "(1 0 -1 1)", "terminations": ["Sn, with Ti at 0.44 Å and C at 1.12 Å beneath it as cut", "Ti, with C at 1.11 Å beneath it as cut"]}, "method": {"name": "r²SCAN on a slab", "program": "dft", "known_error": "In our r²SCAN tests, work functions were 0.2 eV too low on average and up to 0.7 (37 faces of 16 crystals), and five elements' mean surface energies within 21% of measurement; compounds' are untested."}, "notes": ["The surface stress is rough: in our test on one face of a metal, it went from 0.8 to 1.9 N/m with the mesh and the thickness.", "The cut isn't flat, but goes round some atoms.", "The cut breaks 27.1 Ti–Ti (2.88 to 3.16 Å), 11.3 Ti–Sn (2.96 Å), 9.0 Sn–Sn (3.16 Å) and 9.0 Ti–C (2.14 Å) bonds per nm², for the two new faces together.", "The slab's two sides differ, so its energy and stress are their means, and any pair of numbers is in the order of the terminations.", "The slab is bare and stoichiometric. A learned potential (PET-OMat) chose its cut and starting positions, from which r²SCAN relaxed it, with its middle held. A reconstruction may have been missed, and no other thickness was tried.", "The values leave out spin–orbit coupling."], "values": {"mean_surface_energy_J_per_m2": 1.76, "work_function_eV": [4.01, 3.29], "mean_tensile_surface_stress_averaged_over_directions_N_per_m": 2.3, "outer_atoms_move_out_from_slab_middle_A": [{"Sn": 0.13}, {"Ti": -0.28}]}, "structure": {"cell": {"a": 3.163, "c": 13.737}, "sites": [["Ti", "4f", "1/3", "2/3", 0.5809], ["Sn", "2c", "1/3", "2/3", 0.25], ["C", "2a", 0, 0, 0]], "relaxed_in": "r²SCAN", "starting_structure": "a calculated one from the Materials Project", "slab": {"atoms": 32, "thickness_A": 10.7, "surface_cell": {"a": 3.16, "b": 14.1, "gamma": 83.6}}}, "ground_state": {"method": "r²SCAN", "program": "dft", "energy_above_hull_meV_per_atom": 0, "magnetic_order": "none"}, "run_times": {"this_property": ["The learned potential PET-OMat, first guess at the structure, which DFT may not use (8 atoms): 9 s on 4 vCPUs (AMD EPYC).", "The learned potential PET-OMat, screening and relaxations of candidate slabs, 3 runs (at most 112 atoms): from 46 s (1 face) to 2.9 min (13 faces) on 16 vCPUs (AMD EPYC), summing to 4.5 min.", "r²SCAN relaxation in a fixed cell, 2 runs (cell with vacuum): 31 s (8 atoms, 144 k-points, 4 steps) and 3.0 min (32 atoms, 36 k-points, 6 steps) on 4 vCPUs (Intel Xeon).", "r²SCAN relaxation in a fixed cell (32 atoms, 36 k-points, cell with vacuum, 6 steps): 2.5 min on 16 vCPUs (AMD EPYC).", "r²SCAN single point, 5 runs: from 20 s (8 atoms, 1,620 k-points) to 2.8 min (32 atoms, 72 k-points, cell with vacuum) on 4 vCPUs (Intel Xeon), summing to 7.9 min.", "r²SCAN single point (32 atoms, 72 k-points, cell with vacuum): 69 s on 16 vCPUs (AMD EPYC).", "Together these used 3.0 vCPU-hours.", "These runs were for 3 cuts of its faces together."]}}